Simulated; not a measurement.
{"formula": "Fe2Al4Si5O18", "space_group": "Cccm", "property": "band gap", "method": {"name": "HSE06, without phonons or spin–orbit coupling", "program": "dft", "known_error": "In our tests on 44 magnetic insulators of 3d metals, HSE06 missed the measured gap, mostly an edge of absorption, by 0.7 eV on average, and was usually too wide."}, "notes": ["Excitations within a partly filled d shell can absorb light far below this gap.", "Coordinates of k are in the reciprocal axes of the conventional cell.", "The remaining notes are on the crystal's structure and ground state.", "r²SCAN+U can choose the wrong magnetic order, or give one to a crystal that really has none."], "caution": "The crystal's structure or ground state is in some doubt; see the notes after the results.", "structure": {"cell": {"a": 9.861, "b": 17.274, "c": 9.303}, "sites": [["Fe", "8h", 0, 0.1632, 0.25], ["Al", "8k", 0.25, 0.25, 0.2497], ["Al", "8l", 0.193, 0.0498, 0], ["Si", "4a", 0, 0, 0.25], ["Si", "8l", 0.0793, 0.3097, 0], ["Si", "8l", 0.2334, 0.6346, 0], ["O", "8l", 0.0759, 0.6618, 0], ["O", "8l", 0.1867, 0.3784, 0], ["O", "8l", 0.2488, 0.5435, 0], ["O", "16m", 0.0851, 0.061, 0.1516], ["O", "16m", 0.1041, 0.2553, 0.1421], ["O", "16m", 0.1964, 0.1731, 0.3575]], "relaxed_in": "r²SCAN+U (U = 2.5 eV on Fe)", "starting_structure": "a measured one from the Crystallography Open Database"}, "values": {"band_gap_eV": 4.16, "gap_type": "direct", "valence_top_at": "Γ", "conduction_bottom_at": "Γ", "least_direct_gap_eV": 4.16, "sizes_of_the_largest_moments_within_atomic_spheres_μB": {"Fe": 3.53}}, "ground_state": {"method": "r²SCAN+U", "program": "dft", "energy_above_hull_meV_per_atom": 6, "band_gap_eV": 3.45, "magnetic_order": "antiferromagnetic", "kind_of_order_is_decided_in_this_method": false}, "notes_on_the_results": {"notes": ["The valence bands are as high at the zone-boundary point k = (0, 1, 0), to within 0.01 eV.", "The remaining notes are on the crystal's structure and ground state.", "The magnetic order is undecided, since the lowest states are too close to rank with confidence.", "The gap depends on the order: in r²SCAN+U and on the same k-points, another state, with a net moment of 4.0 μB per formula unit, has a gap that is 0.16 eV narrower."]}, "run_times": {"this_property": ["HSE06 single point with band energies (58 atoms, 8 k-points, bands at 2 k-points, spin-polarised): 2.0 min on 32 vCPUs (AMD EPYC)."]}}